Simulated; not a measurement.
{"formula": "V4N3", "space_group": "I4/mmm", "property": "orbital make-up of the electronic states", "method": {"name": "r²SCAN, with Löwdin's projections of the states", "program": "our DFT code", "known_error": "In our tests on 61 crystals, our DFT code and VASP agreed within 0.05 eV on a centre and 1 point on a share nine times in ten, but another choice of orbitals often changes a share by 10 to 60% of itself, and typically moves a centre by 0.1 eV, or by 0.3 for an early metal's d and 0.7 for a metal's p."}, "notes": ["Our DFT code projects the states on free atoms' orbitals, made orthogonal by Löwdin's method, and our own script averages over energy, so counts and shares are approximate.", "A shell's centre is the mean energy of the middle 80% of its filled states, over all its element's atoms, and its marks are the means around their 10% and 90% points. Its count includes its share of the bonds, so a formally empty shell has one too.", "What a shell has below the lowest energy that is counted, as in the 2s bands of N, O and F, is left out, so its count can be short.", "Energies are from the Fermi level, and states are counted down to −12 eV. A shell may have gaps between its marks, so its centre is a mean and needn't be a level. Weight in a distant band can pull a mark far out, and the centre too.", "Densities of states are of both spins, and are converged to about 5%, except beside narrow peaks and in dips. Those at the Fermi level are averaged over about 0.1 eV, so beside a steep edge they take in its tail.", "The rest of the states lies in shells that aren't named, such as most elements' outer s, or in no orbital, as between the atoms. Most metals' empty p shells aren't projected on, so their neighbours' counts and shares take in part of that weight.", "The remaining notes are on the crystal's structure and ground state.", "r²SCAN can give a metal moments that are too large, or that the real one lacks, and can choose the wrong order."], "caution": "The crystal's structure or ground state is in some doubt; see the notes after the results.", "values": {"filled_shells": {"V 3d": {"electrons_per_atom": 3.6, "centre_eV": -2.79, "lower_mark_eV": -6.7, "upper_mark_eV": -0.4}, "N 2p": {"electrons_per_atom": 4.2, "centre_eV": -5.98, "lower_mark_eV": -7.7, "upper_mark_eV": -3.6}}, "states_at_the_fermi_level_per_eV_per_atom": 0.55, "mean_states_per_eV_per_atom_in_ranges_from_the_fermi_level": {"−1.5 to 0 eV": 0.64, "−0.3 to 0 eV": 0.63, "0 to 0.3 eV": 0.55, "0 to 1.5 eV": 0.89}, "shares_at_the_fermi_level_percent": {"V 3d": 90, "N 2p": 7, "the rest": 2}, "states_at_the_fermi_level_per_eV_per_atom_of_its_element": {"V 3d": 0.86, "N 2p": 0.095}}, "structure": {"cell": {"a": 4.077, "c": 7.975}, "sites": [["V", "4c", 0, 0.5, 0], ["V", "4e", 0, 0, 0.2549], ["N", "2a", 0, 0, 0], ["N", "4d", 0, 0.5, 0.25]], "relaxed_in": "r²SCAN", "starting_structure": "a calculated one from the Materials Project"}, "ground_state": {"method": "r²SCAN", "program": "our DFT code", "energy_above_hull_meV_per_atom": 93, "magnetic_order": "antiferromagnetic"}, "notes_on_the_results": {"notes": ["Within 1.5 eV of the Fermi level the density of states, per eV and atom and averaged over about 0.1 eV, is highest (1.39) at +1.20 eV. Within 1.5 eV of the Fermi level it is lowest (0.36) at the lower end of that range.", "The remaining notes are on the crystal's structure and ground state.", "Learned potentials relaxed some other structures of this formula and put them higher, and DFT didn't calculate them, so one may still be lower."]}, "run_times": {"this_property": ["Our DFT code, r²SCAN single point with density of states (14 atoms, 384 k-points, 2,352-point k-mesh for the density of states, spin-polarised): 76 s on 16 vCPUs (AMD EPYC)."]}}